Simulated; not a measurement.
{"formula": "BiGaAl2S6", "space_group": "C2/c", "property": "band gap", "method": {"name": "HSE06, without phonons or spin–orbit coupling, but for the values that name the coupling", "program": "dft", "known_error": "In our tests on 56 compounds of Tl, Pb or Bi, HSE06 without spin–orbit coupling missed the measured gap by 0.5 eV on average, and was usually too wide."}, "notes": ["The change that spin–orbit coupling makes to the gap is from HSE06 made self-consistent with it.", "In our tests on 16 gaps under 4 eV, HSE06 with the coupling was 0.2 eV narrower than measured on average, and it can be 1 eV narrower in an ionic crystal.", "Coordinates of k are in the reciprocal axes of the conventional cell."], "structure": {"cell": {"a": 12.534, "b": 12.477, "c": 6.73, "beta": 112.03}, "sites": [["Bi", "4e", 0, 0.0899, 0.25], ["Ga", "4e", 0, 0.8161, 0.25], ["Al", "8f", 0.0802, 0.4148, 0.1289], ["S", "8f", 0.1195, 0.43, 0.4915], ["S", "8f", 0.1253, 0.2528, 0.0636], ["S", "8f", 0.1287, 0.0685, 0.688]], "relaxed_in": "r²SCAN+rVV10", "starting_structure": "a calculated one from the Alexandria database"}, "values": {"band_gap_eV": 2.93, "gap_type": "indirect", "valence_top_at": "zone-boundary point k = (0, 1, 0)", "conduction_bottom_at": "Γ", "least_direct_gap_eV": 3.02, "least_direct_gap_at": "Γ", "band_gap_with_spin_orbit_eV": 2.37, "gap_type_with_spin_orbit": "indirect, but nearly direct", "least_direct_gap_with_spin_orbit_eV": 2.39}, "ground_state": {"method": "r²SCAN+rVV10", "program": "dft", "energy_above_hull_meV_per_atom": 82, "band_gap_eV": 2.43, "band_gap_with_spin_orbit_eV": 1.9, "magnetic_order": "none"}, "run_times": {"this_property": ["HSE06 single point with band energies (20 atoms, 24 k-points, bands at 4 k-points): 35 s on 32 vCPUs (AMD EPYC).", "HSE06 single point with band energies (20 atoms, 12 k-points, bands at 1 k-point): 25 s on 16 vCPUs (AMD EPYC).", "HSE06+SOC single point with band energies (20 atoms, 12 k-points, bands at 1 k-point): 1.8 min on 32 vCPUs (AMD EPYC).", "Together these used 84 vCPU-minutes."]}}